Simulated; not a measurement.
{"film": "amorphous ZrO₂", "guest": "Hf", "method": "Plane-wave PAW DFT in our DFT code, at Γ, in fixed periodic cells with one added atom of the guest. Many starts were proposed by a learned potential, and r²SCAN found every structure here, with a cutoff of 330 eV, coarse grids and a held total spin. Energies are single points at those structures, with a free spin and the program's search for lower electronic states, in r²SCAN, r²SCAN+rVV10 and PBEsol at 570 eV, and in HSE06 and DD-PBE0 at 510 eV. (The cutoffs are smooth, and the program's warnings quote their upper ends, 10% higher.) Another method may prefer another site, spin or path than r²SCAN's. DD-PBE0 is PBE0 with 1/ε∞ of exact exchange, here 0.22. A full shell with a wide gap was tested for a magnetic state only in r²SCAN. There is no spin–orbit coupling, and no thermal or zero-point term. A cell's highest filled and lowest empty Kohn–Sham levels are given where they lie at the guest, shifted for its images, which can put them outside the gap.", "cells": "The film is modelled by 6 periodic cells, with no surface, which were chosen from 12 for a low energy and a wide gap. First the learned potential PET-MAD-S 1.6 quenched them from the melt at a median rate of about 70 K/ps, with springs to keep hot anions from pairing. r²SCAN, in an earlier build of our DFT code, then aged each by keeping whichever of over 100 local disturbances lowered it, and r²SCAN+rVV10 relaxed it to zero stress. This record uses 3 of them.", "check_against_measurements": "We found no measured energy of solution or charge level to check these against. Ten ions' bonds in silica, two silicate glasses and As₂Se₃ were a mean of 3.7% from those in X-ray absorption, and mostly too long, which missed our mark of 3%. The measured ions have compensating charges nearby, which these lack, and six are in a glass of another composition.", "known_errors": "Cells scatter by a median 0.14 eV, and in 10 trials another seed's first search moved the stablest energy by a mean of 0.15 eV (each about 6% of a typical one), and at worst by 0.65 eV. In cells four times as large, 9 energies at charge +1 moved by a mean of 0.02 eV (about 1%), 16 at +2 by 0.10 eV (2%), and 10 at higher charges by 0.25 eV (5%), and at worst by 0.53 eV. About a tenth of charged sites have a potential that is centred away from the guest, and can be further off. VASP's r²SCAN, at the same structures, differed from 21 energies of solution by a mean of 0.04 eV (1.5%). A search twice as hard found a site over 0.1 eV lower for 16 of 81 charges, and ended that much higher for 3. Real films have rarer and deeper sites, and other defects, than a few small cells do, and their density may differ.", "film_alone": {"atoms_in_a_cell": {"O": 72, "Zr": 36}, "density_g_per_cm3": 5.51, "r²SCAN_permittivity_at_Γ_as_a_median_of_three_cells": {"static": 21.48, "optical": 4.61}, "gap_at_Γ_eV": {"r²SCAN": 4.1, "r²SCAN+rVV10": 4.09, "PBEsol": 3.59, "HSE06": 5.17, "DD-PBE0": 5.66}}, "definitions": "An energy of solution is that of moving one atom from its own crystal (hcp Hf, relaxed in each semilocal method on a dense mesh), or from the vacuum, to the lowest site found in a cell. Any electrons go to or from the middle of that method's gap. A real contact sets another Fermi level, and each eV higher adds the charge × 1 eV, so a negative energy needn't mean that the metal dissolves. A charge is the whole cell's, and needn't be the guest's oxidation state. Its images are corrected by Kumagai and Oba's scheme. Charges from 0 to +4 were tried. A learned potential relaxed over 100 starts in a cell, in its voids and its bonds, and at each charge r²SCAN relaxed the lowest few and some others. In cell 2 r²SCAN also started from low sites found there for Mo, W and Sn. In cell 3 r²SCAN also started from low sites found there for Ge, Ti and W. The guest replaces no atom, so a slow reaction with the film could end lower. A charge has values only if r²SCAN leaves no loose electron, hole or spin in the film in at least half of the cells, though the film's own bonds may take up or give a pair of electrons. A level under 0 or over the gap lies in a band. Two of the film's atoms count as bonded up to 0.33 Å over their covalent radii's sum, unless both are Si, Ge, B or P and they share two or more N, O or C neighbours. A bond is listed as broken or made only if their distance also changes by over 0.5 Å, and a metal's contacts with metals, Si or Ge aren't listed.", "stablest_charge_at_mid-gap": {"r²SCAN": "+4", "r²SCAN+rVV10": "+4", "PBEsol": "+4", "HSE06": "+4", "DD-PBE0": "+4"}, "its_mean_energy_of_solution_eV": {"from_its_crystal": {"r²SCAN": -6.14, "r²SCAN+rVV10": -6.37, "PBEsol": -5.76}, "from_the_free_atom": {"r²SCAN": -12.5, "r²SCAN+rVV10": -13.06, "PBEsol": -12.82, "HSE06": -12.77, "DD-PBE0": -12.67}}, "references'_moments_μB": {"the_free_atom": 2.0}, "methods_agree_on": {"the_sign_from_its_crystal": true, "the_sign_from_the_free_atom": true}, "by_charge": {"+4": {"mean_from_its_crystal_eV": {"r²SCAN": -6.14, "r²SCAN+rVV10": -6.37, "PBEsol": -5.76}, "mean_from_the_free_atom_eV": {"r²SCAN": -12.5, "r²SCAN+rVV10": -13.06, "PBEsol": -12.82, "HSE06": -12.77, "DD-PBE0": -12.67}, "r²SCAN_lowest_sites": {"cell 1": {"from_its_crystal_eV": -5.45, "charge_correction_in_that_eV": 1.27, "film's_bonds_changed": {"broken": {"Zr–O": 7}, "made": {"Zr–O": 7}}, "neighbours_Å": "O 2.01, O 2.05, O 2.07, O 2.10, O 2.13, O 2.23", "guest's_Bader_charge_e": 2.67, "cell's_moment_μB": 0, "atoms_within_3.6_Å_of_the_guest_xyz": "O 1.83 0.49 -0.67; O 0.45 1.35 1.47; O -0.18 -1.80 -1.00; O -0.47 0.68 -1.93; O -2.03 0.37 0.51; O 0.87 -1.39 1.52; Zr -0.81 -1.17 -2.83; Zr 1.24 -3.02 -0.16; Zr -1.54 1.49 2.48; Zr 1.70 0.14 2.84; Zr 1.72 1.04 -2.68; Zr 2.42 2.46 0.22; O -2.31 -2.23 1.36"}, "cell 2": {"from_its_crystal_eV": -6.87, "charge_correction_in_that_eV": 1.21, "film's_bonds_changed": {"broken": {"Zr–O": 4}, "made": {"Zr–O": 5}}, "neighbours_Å": "O 1.95, O 2.05, O 2.10, O 2.12, O 2.18, O 2.24", "guest's_Bader_charge_e": 2.72, "cell's_moment_μB": 0, "atoms_within_3.6_Å_of_the_guest_xyz": "O -1.43 -0.11 -1.33; O 0.75 1.68 -0.92; O 1.26 -1.55 -0.63; O 0.82 0.98 1.69; O -0.73 -1.72 1.12; O -1.67 1.25 0.81; Zr 1.24 2.93 0.61; Zr -2.47 1.84 -1.23; Zr 0.36 -3.32 0.38; Zr -0.97 1.51 2.85"}, "cell 3": {"from_its_crystal_eV": -6.11, "charge_correction_in_that_eV": 1.13, "film's_bonds_changed": {"broken": {"Zr–O": 52}, "made": {"Zr–O": 52}}, "neighbours_Å": "O 2.02, O 2.09, O 2.15, O 2.16, O 2.17, O 2.30, O 2.35", "guest's_Bader_charge_e": 2.74, "cell's_moment_μB": 0, "highest_filled_level": {"over_the_film's_valence_edge_eV": -0.5, "share_on_the_guest": 0.0}, "atoms_within_3.6_Å_of_the_guest_xyz": "O -1.28 -1.13 1.09; O 1.52 -1.03 1.01; O 1.10 -1.19 -1.41; O 0.41 1.52 1.48; O 0.72 1.73 -1.09; O -1.26 -0.02 -1.93; O -1.88 1.33 0.45; Zr -0.53 1.62 -2.71; Zr 1.67 2.81 0.41; Zr -2.83 -0.01 1.77; O -0.09 -3.41 0.53; O -1.72 -2.67 -1.36; Zr 3.06 -1.49 -0.88; Zr 0.31 -3.10 -1.72"}}}}, "charges_with_no_value": {"0": "In r²SCAN an electron lies in the film, away from the guest, in most or all of the cells.", "+1": "In r²SCAN an electron lies in the film, away from the guest, in most or all of the cells.", "+2": "In r²SCAN an electron lies in the film, away from the guest, in most or all of the cells.", "+3": "In r²SCAN an electron lies in the film, away from the guest, in most or all of the cells."}, "doubts": ["Some of these results are doubtful; see the notes after them."], "notes_on_the_results": {"doubts": ["At charge +4, the cells' sites rank quite differently in HSE06 than in r²SCAN, so the mean there is probably too high, and its levels unsure."]}, "run_times": ["the guest's starting places, by geometry alone, 3 runs: 5 to 7 s each on 4 vCPUs (AMD EPYC 9755).", "relaxations with a learned potential, and not DFT, 30 runs (109 atoms): 6 to 29 s each on one shared H100.", "relaxations at each charge, in r²SCAN at the searches' cutoff, in our DFT code, 3 runs (109 atoms): 57 to 108 s each on one H100.", "relaxations at each charge, in r²SCAN at the searches' cutoff, in our DFT code, 5 runs (109 atoms): 1 to 257 s each on 4 vCPUs (AMD EPYC 9755).", "single points in r²SCAN, then r²SCAN+rVV10, then PBEsol, with the search for lower states, in our DFT code, 6 runs (108 to 109 atoms): 92 to 202 s each on 8 vCPUs (AMD EPYC, AMD EPYC 9755).", "single points in HSE06, then DD-PBE0, with the search for lower states, in our DFT code, 3 runs (108 atoms): 14 to 18 s each on one H200.", "relaxations of the film with the guest taken out, in r²SCAN at the searches' cutoff, in our DFT code, 4 runs (108 atoms): 114 to 384 s each on 4 vCPUs (AMD EPYC 9755).", "single points in r²SCAN, with the search for lower states, in our DFT code, 4 runs (108 atoms): 68 to 211 s each on 8 vCPUs (AMD EPYC 9755).", "single points in HSE06, then DD-PBE0, with the search for lower states, in our DFT code, 3 runs (109 atoms): 19 to 46 s each on one H100.", "the free atom in r²SCAN, in our DFT code (1 atoms): 132 s on 8 vCPUs (AMD EPYC).", "the free atom in r²SCAN+rVV10, in our DFT code (1 atoms): 177 s on 8 vCPUs (AMD EPYC).", "the free atom in PBEsol, in our DFT code (1 atoms): 54 s on 8 vCPUs (AMD EPYC).", "the free atom in HSE06, in our DFT code (1 atoms): 108 s on 8 vCPUs (AMD EPYC).", "the free atom in DD-PBE0, in our DFT code (1 atoms): 149 s on 8 vCPUs (AMD EPYC 9755).", "the guest's own crystal, relaxed in r²SCAN, in our DFT code (2 atoms): 23 s on 8 vCPUs (AMD EPYC).", "the guest's own crystal, relaxed in r²SCAN+rVV10, in our DFT code (2 atoms): 26 s on 8 vCPUs (AMD EPYC).", "the guest's own crystal, relaxed in PBEsol, in our DFT code (2 atoms): 13 s on 8 vCPUs (AMD EPYC)."]}